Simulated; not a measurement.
{"formula": "KZn4(PO4)3", "space_group": "Pccn", "property": "Bader charges", "method": {"name": "r²SCAN, with Bader's analysis of the density", "program": "our DFT code", "known_error": "In our tests on over 100 crystals, our DFT code's and VASP's mean charges of an element differed by 0.01 e in the median, and by about 0.3 e at most, in perchlorates, where our DFT code's match a calculation with all the electrons."}, "notes": ["A Bader charge is not an oxidation state: in a salt it's usually smaller, and in an alloy it also counts how the atoms share the space.", "Our own script averages the atoms' charges, and gives any maximum of the density on a bond between two like atoms of a non-metal or metalloid to those atoms.", "The remaining notes are on the crystal's structure and ground state.", "The gap in r²SCAN is typically 20 to 30% too narrow, by our tests."], "structure": {"cell": {"a": 8.166, "b": 13.817, "c": 9.625}, "sites": [["K", "4c", 0.25, 0.25, 0.1915], ["Zn", "8e", 0.0868, 0.6454, 0.4967], ["Zn", "8e", 0.1056, 0.5509, 0.1922], ["P", "4d", 0.25, 0.75, 0.2538], ["P", "8e", 0.2449, 0.0657, 0.4335], ["O", "8e", 0.0968, 0.7378, 0.3428], ["O", "8e", 0.1181, 0.0876, 0.3212], ["O", "8e", 0.1322, 0.1498, 0.9358], ["O", "8e", 0.1593, 0.5293, 0.3919], ["O", "8e", 0.1674, 0.0528, 0.5758], ["O", "8e", 0.2362, 0.6601, 0.6555]], "relaxed_in": "r²SCAN", "starting_structure": "a measured one from the Crystallography Open Database"}, "values": {"mean_charges_e": {"K": 0.89, "Zn": 1.4, "P": 3.88, "O": -1.51}, "mean_basin_volumes_Å3": {"K": 18.9, "Zn": 11.1, "P": 2.8, "O": 16.5}}, "ground_state": {"method": "r²SCAN", "program": "our DFT code", "energy_above_hull_meV_per_atom": 0, "magnetic_order": "none"}, "run_times": {"this_property": ["Our DFT code, r²SCAN single point with Bader charges (80 atoms, 36 k-points): 57 s on 16 vCPUs (Intel Xeon)."]}}